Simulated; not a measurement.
{"formula": "Ca3LaIn4", "space_group": "R-3m", "property": "optical response and colour of a metal", "method": {"name": "r²SCAN", "program": "dft", "known_error": "In our tests on 21 metals, its reflectance near 633 nm missed the measured one by 4 percentage points in the median, but by 19 to 28 in copper, TiN and AuAl₂, and in an earlier test by 38 in VN."}, "notes": ["The spectrum is that of independent particles, without local fields or spin–orbit coupling. The free electrons' damping isn't calculated, but taken as 0.1 eV. The transitions between bands are smeared by 0.1 eV, and their lifetimes, which would smooth peaks and dips, are left out.", "A reflectance is a flat surface's at normal incidence, and the colour is that of its mirror reflection in daylight. They and ε are means over polarisations. The film is free-standing and has that mean ε, and the sunlight is AM1.5G. The sphere is far smaller than the wavelength, and a value for a range is a mean over photon energy.", "r²SCAN misplaces the f levels of La, so the transitions from or to them are unreliable.", "The lowest plasmon is taken as the first energy at which ε₁ rises through zero with an ε₂ under 2, or under 5 if that zero is sharp. The strongest peak of energy loss can lie far higher. Over 8 eV ε₁ often grazes zero, so the plasmon can be many eV wide, and another zero could have counted. Its energy hasn't been tested against measurement."], "values": {"unscreened_plasma_energy_of_free_electrons_eV": 4.42, "least_unscreened_plasma_energy_over_polarisations_eV": 4.31, "polarisation_of_plasmon_and_onset": "none, as they are those of the mean ε", "lowest_plasmon_eV": 10.54, "interband_onset_eV": null, "reflectance_percent": {"450 nm": 63, "550 nm": 62, "633 nm": 62, "650 nm": 61}, "permittivity_at_633_nm": {"ε1": -6.8, "ε2": 21}, "interband_ε2": {"0.5 eV": 47, "0.75 eV": 24, "1 eV": 17, "1.25 eV": 19, "1.5 eV": 24, "2 eV": 20, "3 eV": 7.7, "5 eV": 4.9}, "plasmonic_quality_−ε1/ε2_at_633_nm": 0.32, "colour_CIELAB": {"L*": 83, "a*": 0, "b*": 0, "C*": 1}, "sunlight_absorbed_by_an_opaque_piece_percent": 37, "daylight_through_a_10_nm_film_percent": 24, "width_of_hyperbolic_range_eV": 0.0, "absorption_of_a_small_sphere_in_water_um2_per_um3": {"400 to 700 nm": 19, "700 to 1350 nm": 6.4}, "mean_interband_ε2_from_800_to_2500_nm": 23}, "structure": {"cell": {"a": 5.467, "c": 26.972}, "sites": [["Ca", "3a", 0, 0, 0], ["Ca", "6c", 0, 0, 0.2516], ["La", "3b", 0, 0, 0.5], ["In", "6c", 0, 0, 0.1235], ["In", "6c", 0, 0, 0.3742]], "relaxed_in": "r²SCAN", "starting_structure": "a calculated one from the Alexandria database"}, "ground_state": {"method": "r²SCAN", "program": "dft", "energy_above_hull_meV_per_atom": 7, "magnetic_order": "none"}, "notes_on_the_results": {"notes": ["The DFT code found the electrons' ground state again for the spectrum, with its own PAW datasets, at the structure that an earlier build had relaxed. The spectrum's ε₁ includes, at each photon energy, the part from the empty bands above those that are summed, and from the atoms' cores where their datasets allow that.", "The free electrons' plasma energy is 4.42 eV (4.3 across c and 4.6 along c). With the transitions between bands, the lowest plasmon lies at 10.54 eV, where the mean ε₁ rises through zero and ε₂, with the free electrons' part, is 0.54.", "Up to 8 eV, the mean ε₂ of the transitions between bands has local peaks of 24 at 1.6 eV and 5.3 at 5.3 eV. It is already over 1 at 0.3 eV, the lowest energy that is looked at, so no onset is given. A clear window, in which it stays under 1 just above the plasmon, is looked for only where the plasmon lies under 5 eV.", "At 633 nm, depending on the polarisation, it reflects 60% across c and 64% along c, a contrast of 3 points by the unrounded values.", "The absorption of a small sphere of it in water has no strong, clear peak between 0.5 and 5 eV, but rises to 90 μm² per μm³ by 5 eV. The sphere's plasmon needs ε₁ near −3.5 and a small ε₂.", "From 1.40 eV to 1.47 eV, ε₁ is negative for one polarisation and positive for another. But to count as hyperbolic it has to be larger in size than ε₂ in both, and no such range is 0.05 eV wide. Within that stretch it comes nearest at 1.44 eV, where ε is −0.50 + 24i across c and 0.26 + 23i along c.", "ε₁ only grazes zero at the plasmon of 10.54 eV, so a small change in ε₁ would remove that crossing. At energies just above the plasmon it stays under 0.02, and it turns negative again at 10.65 eV. Its widest positive stretch after that is from 11.39 eV to the spectrum's end, at 22.01 eV."]}, "run_times": {"this_property": ["r²SCAN single point with independent-particle optics (8 atoms, 256 k-points, 92 empty bands, k·p interpolation between the k-points): 25 s on 16 vCPUs (Intel Xeon)."]}}